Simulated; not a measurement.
{"formula": "YHfPt4Si2", "space_group": "Amm2", "property": "plasma frequency and Fermi velocity", "method": {"name": "r²SCAN", "program": "The DFT code and BoltzTraP2 26.3.1", "known_error": "In our tests on 28 metals, its plasma frequencies missed the measured ones by 13% in the median and were mostly too high, most of all in the magnets Fe and FeSn, at 1.7 and 2.6 times the measured."}, "notes": ["BoltzTraP2 interpolated the bands from 283 irreducible k-points. The sums over the Fermi surface are at 300 K, without spin–orbit coupling. The plasma frequency is Drude's, unscreened. All electrons are taken to have one mean free path λ, which isn't calculated. Correlations that make electrons heavier are left out."], "values": {"plasma_frequency_eV": 3.19, "rms_fermi_velocity_1e5_m_per_s": 4.87, "resistivity_times_mean_free_path_1e-16_ohm_m2": 25.4, "lowest_plasma_frequency_eV": 1.99, "highest_plasma_frequency_eV": 3.96, "resistivity_times_mean_free_path_along_best_axis_1e-16_ohm_m2": 18.7, "resistivity_times_mean_free_path_along_worst_axis_1e-16_ohm_m2": 56.9}, "structure": {"cell": {"a": 6.951, "b": 3.869, "c": 9.845}, "sites": [["Y", "2a", 0, 0, 0], ["Hf", "2b", 0.5, 0, 0.1109], ["Pt", "4c", 0.2065, 0, 0.697], ["Pt", "4c", 0.3025, 0, 0.4148], ["Si", "2a", 0, 0, 0.2846], ["Si", "2b", 0.5, 0, 0.8279]], "relaxed_in": "r²SCAN", "starting_structure": "a calculated one from the Open Quantum Materials Database"}, "ground_state": {"method": "r²SCAN", "program": "dft", "energy_above_hull_meV_per_atom": 29, "magnetic_order": "none"}, "notes_on_the_results": {"notes": ["The plasma frequency is 3.96 eV along b, 3.29 along a and 1.99 along c, with a root mean square of 3.19. On their own k-mesh, these sums have 0.27 states per eV and atom at the Fermi level.", "The resistivity times λ is 18.7 × 10⁻¹⁶ Ω m² along b, 21.3 along a and 56.9 along c, with a harmonic mean of 25.4."]}, "run_times": {"this_property": ["r²SCAN single point with band energies (8 atoms, 320 k-points, bands at 102 k-points): 30 s on 4 vCPUs (AMD EPYC).", "r²SCAN single point with band energies, 2 runs (8 atoms, 320 k-points): 14 s (bands at 283 k-points) and 19 s (bands at 320 k-points) on 16 vCPUs (AMD EPYC).", "BoltzTraP2, band interpolation and Boltzmann transport, 2 runs (8 atoms, 5 bands): 6 s (102 irreducible k-points) and 7 s (283 irreducible k-points) on 4 vCPUs (Intel Xeon).", "Together these used 12 vCPU-minutes."]}}